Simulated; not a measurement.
{"formula": "Zr6RuSi2", "space_group": "P-62m", "property": "electric field gradients and quadrupole couplings", "method": {"name": "r²SCAN", "program": "dft", "known_error": "In our tests on 74 crystals, 83 quadrupole couplings of various elements lay typically 10% from the measured ones, and within 25% four times in five, though small ones can be far off."}, "notes": ["The gradients are for atoms at rest. Vzz is the tensor's principal value of largest size. A coupling is the size of eQVzz/h, for the isotope's tabulated quadrupole moment Q (Stone, IAEA, INDC(NDS)-0833, 2021). A site's number counts its element's sites in the structure's order."], "caution": "Some of these results are doubtful; see the notes after them.", "structure": {"cell": {"a": 7.581, "c": 3.563}, "sites": [["Zr", "3f", 0.4136, 0, 0], ["Zr", "3g", 0.742, 0, 0.5], ["Ru", "1a", 0, 0, 0], ["Si", "2d", "1/3", "2/3", 0.5]], "relaxed_in": "r²SCAN", "starting_structure": "a calculated one from the Alexandria database"}, "values": {"sites": {"Zr1": {"Vzz_1e21_V_per_m2": -4.28, "asymmetry": 0.38, "isotope": "91Zr", "quadrupole_coupling_size_MHz": 18.2, "highest_NQR_line_MHz": 5.32}, "Zr2": {"Vzz_1e21_V_per_m2": 1.33, "asymmetry": 0.73, "isotope": "91Zr", "quadrupole_coupling_size_MHz": 5.67, "highest_NQR_line_MHz": 1.57}, "Ru": {"Vzz_1e21_V_per_m2": 13.0, "asymmetry": 0.0, "Vzz_axis": "along c", "isotope": "101Ru", "quadrupole_coupling_size_MHz": 145, "highest_NQR_line_MHz": 43.4}, "Si": {"Vzz_1e21_V_per_m2": 2.41, "asymmetry": 0.0}}}, "ground_state": {"method": "r²SCAN", "program": "dft", "energy_above_hull_meV_per_atom": 114, "magnetic_order": "none"}, "notes_on_the_results": {"notes": ["By Löwdin's projections, Ru's d orbitals hold 7.43 electrons, and dxy + dx²−y² − (dxz + dyz)/2 − dz² is 0.00, with z along the axis of Vzz. These counts move charge from anions to cations, so they compare only between sites with like neighbours, and to about 0.03 electron. A positive imbalance makes Vzz more positive, but uneven p orbitals, which aren't counted, often outweigh it.", "At Zr1, Zr2 and Si, a coarser mesh of k-points may change the gradient by up to a quarter, or by 0.04 × 10²¹ V/m² where it is small."]}, "run_times": {"this_property": ["r²SCAN single point with electric field gradients (9 atoms, 2,783 k-points): 22 s on 16 vCPUs (Intel Xeon).", "r²SCAN single point with electric field gradients (9 atoms, 1,458 k-points): 52 s on 4 vCPUs (Intel Xeon).", "r²SCAN single point (9 atoms, 686 k-points): 43 s on 4 vCPUs (Intel Xeon).", "Together these used 12 vCPU-minutes."]}}